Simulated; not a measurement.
{"formula": "Ru2AsP3", "space_group": "Pm", "property": "piezoelectric response", "method": {"name": "r²SCAN, from the Berry phases and stresses of strained cells, the Born charges and the vibrations at Γ, at 0 K", "program": "dft", "known_error": "In our tests of r²SCAN on three crystals like wurtzite, d₃₃ was 2 to 20% from the measured one, and a soft crystal's coefficients, or those whose electrons' and atoms' parts largely cancel, can be much further off."}, "notes": ["The coefficients are the independent ones of one domain, in Voigt's notation, with x along a and y in the plane of a and b. e is for a held strain, and d for a free crystal. Both change sign in the inverted crystal."], "caution": "The crystal's structure or ground state is in some doubt; see the notes after the results.", "values": {"largest_longitudinal_e_C_per_m2": 0.11, "largest_longitudinal_d_pC_per_N": 0.4, "largest_shear_d_pC_per_N": 0.8, "size_of_hydrostatic_d_pC_per_N": 0.4, "largest_longitudinal_g_mV_m_per_N": 1.4, "largest_thickness_coupling_k2_percent": 0.0, "largest_shear_thickness_coupling_k2_percent": 0.0, "largest_clamped_film_e31f_C_per_m2": 0.11, "largest_harvesting_figure_GPa": 0.05, "e_C_per_m2": {"e11": -0.09, "e12": 0.05, "e13": 0.03, "e15": 0.02, "e24": -0.05, "e26": -0.11, "e31": -0.08, "e32": -0.08, "e33": -0.09, "e35": 0.0}, "d_pC_per_N": {"d11": -0.3, "d12": 0.3, "d13": 0.1, "d15": 0.1, "d24": -0.5, "d26": -0.6, "d31": -0.1, "d32": -0.2, "d33": -0.1, "d35": 0.0}, "elastic_constants_GPa": {"C11": 389, "C12": 124, "C13": 115, "C22": 311, "C23": 44.6, "C33": 470, "C44": 95.5, "C55": 168, "C66": 180, "C15": -4.1, "C25": -2.0, "C35": -7.0, "C46": -1.2}}, "structure": {"cell": {"a": 5.197, "b": 2.923, "c": 5.98, "beta": 90.81}, "sites": [["Ru", "1a", 0, 0, 0], ["Ru", "1b", 0.4843, 0.5, 0.5135], ["As", "1a", 0.8341, 0, 0.3807], ["P", "1a", 0.1681, 0, 0.6423], ["P", "1b", 0.332, 0.5, 0.134], ["P", "1b", 0.6586, 0.5, 0.882]], "relaxed_in": "r²SCAN", "starting_structure": "a calculated one from the Open Quantum Materials Database"}, "ground_state": {"method": "r²SCAN", "program": "dft", "energy_above_hull_meV_per_atom": 14, "magnetic_order": "none"}, "notes_on_the_results": {"notes": ["The longitudinal e is largest in size along (x, y, z) = (0.55, 0.73, 0.41), at −0.11 C/m². Of that, −0.02 comes from the electrons with the atoms held, and −0.09 from the atoms' shifts, to which the vibration at 232 cm⁻¹ (84% P and 13% Ru, by kinetic energy) gives −0.25.", "A plate's most nearly longitudinal thickness vibration has a coupling k² of under 0.1%, however the plate is cut. A shear thickness vibration's k² is under 0.1% in any cut.", "In a film that its substrate holds in the plane, the transverse coefficient e₃₁,f, which is the charge on its faces for a stretch in the plane, is up to 0.11 C/m² in size, with the film's normal along (x, y, z) = (−0.81, 0.52, 0.26). With that normal, e₃₁,f is −0.11 C/m² for a stretch along (x, y, z) = (0.58, 0.73, 0.37), against −0.05 for one across that. Of the −0.11, −0.03 comes from the electrons with the atoms held, and −0.08 from the atoms' shifts, to which the vibration at 232 cm⁻¹ (84% P and 13% Ru, by kinetic energy) gives −0.18. The harvesting figure e₃₁,f²/ε is up to 0.05 GPa, with the normal along (x, y, z) = (−0.82, 0.45, 0.35), where the film's relative permittivity is 28.4.", "In size, the largest longitudinal d is 0.4 pC/N, along a. The largest voltage coefficient g of a plate with electrodes on its faces, which is d over the free crystal's permittivity, both along its normal, is 1.4 mV m/N, along a. The largest shear coefficient of any cut is 0.8 pC/N in size, with the field along b, and the shear in a plane that contains the field. The hydrostatic coefficient, which is the polarisation that an equal pressure on all sides gives, is 0.4 pC/N in size.", "The remaining notes are on the crystal's structure and ground state.", "In r²SCAN, a gap as narrow as this crystal's is often half the real one, or less."]}, "run_times": {"this_property": ["r²SCAN DFPT Γ-point phonons, permittivity and Born charges with their ground state (6 atoms, 240 k-points, further k-points of its own for the field's response): 35 s on 16 vCPUs (AMD EPYC).", "r²SCAN single point with Berry-phase polarisation, 9 runs (6 atoms, 462 k-points): 11 to 29 s each on 4 vCPUs, summing to 3.0 min.", "Together these used 21 vCPU-minutes."]}}